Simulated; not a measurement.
{"formula": "Co2FeGa", "space_group": "Fm-3m", "property": "pair of antisites", "of": {"defect": "Fe and Ga on each other's sites", "charge": 0}, "method": {"name": "r²SCAN supercell, relaxed in a fixed cell", "program": "dft", "known_error": "It wasn't checked against measurement; in seven tests a larger cell changed it by up to 0.34 eV, and may change it by more where the two atoms aren't neighbours or leave their sites."}, "notes": ["Two nearby atoms of unlike elements, from among Co, Fe and Ga, were exchanged in a ferromagnetic supercell of 64 atoms that repeats every 9.8 Å, and all atoms were relaxed in the fixed cell.", "The remaining notes are on the crystal's structure and ground state.", "r²SCAN can give a metal moments that are too large, or that the real one lacks, and can choose the wrong order."], "values": {"energy_to_exchange_two_nearby_atoms_eV": 0.58}, "structure": {"cell": {"a": 5.671}, "sites": [["Co", "8c", 0.25, 0.25, 0.25], ["Fe", "4a", 0, 0, 0], ["Ga", "4b", 0.5, 0.5, 0.5]], "relaxed_in": "r²SCAN", "starting_structure": "a measured one from the Crystallography Open Database"}, "ground_state": {"method": "r²SCAN", "program": "dft", "energy_above_hull_meV_per_atom": 0, "magnetic_order": "ferromagnetic"}, "notes_on_the_results": {"notes": ["The cheapest pair is Fe–Ga (2.84 Å), whose exchange takes 0.58 eV.", "The mean distance to the atoms that were nearest to each site goes from 2.46 to 2.48 Å with Ga on Fe's site (8 Co) and from 2.46 to 2.43 Å with Fe on Ga's site (8 Co).", "The exchanged atoms' moments: Fe +3.0 μB, against +2.9 on its own site. Each is counted in a sphere whose size follows the atom's shortest bond, so part of a change can come from that. It changes the crystal's net moment by −0.25 μB.", "A learned potential (PET-OMat) gave DFT its first guesses, and found no other low minimum by pushing the atoms around this pair, leaving aside any in which it goes back. Also relaxed: Co–Fe (2.46 Å), 0.41 eV higher. A further pair was relaxed only with that potential, which puts Co–Ga (2.46 Å) higher, though it can misrank them."]}, "run_times": {"this_property": ["The learned potential PET-OMat, relaxations of a supercell with an antisite pair (64 atoms, 3 defect positions): 33 s on 16 vCPUs (Intel Xeon).", "r²SCAN relaxation in a fixed cell, 3 runs (64 atoms, 3×3×3 k-mesh, spin-polarised): from 96 s (4 steps) to 2.4 min (6 steps) on 16 vCPUs (AMD EPYC), summing to 5.6 min.", "r²SCAN single point, 4 runs (64 atoms, spin-polarised): from 74 s (3×3×3 k-mesh) to 5.2 min (6×6×6 k-mesh) on 16 vCPUs (AMD EPYC), summing to 9.9 min.", "r²SCAN single point, 2 runs (4 atoms, spin-polarised): 5 s (432 k-points) and 10 s (3,456 k-points) on 4 vCPUs (AMD EPYC).", "Together these used 4.3 vCPU-hours.", "Its runs, timed or not, include those on the perfect crystal."]}}